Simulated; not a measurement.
{"formula": "La5Pt3", "space_group": "P6_3/mcm", "property": "plasma frequency and Fermi velocity", "method": {"name": "r²SCAN", "program": "The DFT code and BoltzTraP2 26.3.1", "known_error": "In our tests on 28 metals, its plasma frequencies missed the measured ones by 13% in the median and were mostly too high, most of all in the magnets Fe and FeSn, at 1.7 and 2.6 times the measured."}, "notes": ["BoltzTraP2 interpolated the bands from 672 irreducible k-points. The sums over the Fermi surface are at 300 K, without spin–orbit coupling. The plasma frequency is Drude's, unscreened. All electrons are taken to have one mean free path λ, which isn't calculated. Correlations that make electrons heavier are left out."], "structure": {"cell": {"a": 8.614, "c": 6.97}, "sites": [["La", "4d", "1/3", "2/3", 0], ["La", "6g", 0.2502, 0, 0.25], ["Pt", "6g", 0.6111, 0, 0.25]], "relaxed_in": "r²SCAN", "starting_structure": "a calculated one from the Alexandria database"}, "values": {"plasma_frequency_eV": 2.44, "rms_fermi_velocity_1e5_m_per_s": 2.65, "resistivity_times_mean_free_path_1e-16_ohm_m2": 24.0, "lowest_plasma_frequency_eV": 2.35, "highest_plasma_frequency_eV": 2.61, "resistivity_times_mean_free_path_along_best_axis_1e-16_ohm_m2": 18.8, "resistivity_times_mean_free_path_along_worst_axis_1e-16_ohm_m2": 27.8}, "ground_state": {"method": "r²SCAN", "program": "dft", "energy_above_hull_meV_per_atom": 33, "magnetic_order": "none"}, "notes_on_the_results": {"notes": ["The plasma frequency is 2.35 eV in the ab plane and 2.61 along c, with a root mean square of 2.44. On their own k-mesh, these sums have 0.91 states per eV and atom at the Fermi level.", "The resistivity times λ is 27.8 × 10⁻¹⁶ Ω m² in the ab plane and 18.8 along c, with a harmonic mean of 24.0."]}, "run_times": {"this_property": ["r²SCAN single point with band energies, 9 runs (16 atoms, 150 k-points): from 10 s (bands at 60 k-points) to 91 s (bands at 672 k-points) on 16 vCPUs, summing to 7.6 min.", "BoltzTraP2, band interpolation and Boltzmann transport, 5 runs (16 atoms, 11 bands): from 5 s (60 irreducible k-points) to 15 s (672 irreducible k-points) on 4 vCPUs (AMD EPYC), summing to 39 s.", "Together these used 2.1 vCPU-hours."]}}